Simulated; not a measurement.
{"reaction": "[Ru(C₂H₇NO)(H₂O)₄]³⁺ + C₂H₇NO ⇌ [Ru(C₂H₇NO)₂(H₂O)₂]³⁺ + 2 H₂O", "what": "Binding of C₂H₇NO, to give Ru(III) with 2 × ethanolamine, at a net charge of +3", "ligand": {"name": "ethanolamine", "as_a_neutral_molecule": "C₂H₇NO", "SMILES_without_its_movable_protons,_and_with_its_donors_numbered": "[NH2:1]CC[O-:2]"}, "about": "An equilibrium in water at 25 °C and infinite dilution, of the sort that decides what wet etches, cleans and polishes dissolve and keep in solution. A complex here has one central atom, and is given in its lowest form found, with whatever number of bound waters that has. Ions and ligands are crossed to fill series, so many of these species would really precipitate, polymerise or react further, or form too slowly to be seen, and none of that is considered.", "series": ["Binding of C₂H₇NO, to give M(III) with 2 × ethanolamine, at a net charge of +3", "Binding of L, with a charge of 0, to give Ru(III) with 2 × L, at a net charge of +3", "Binding of C₂H₇NO, to give Ru(III) with n × ethanolamine, at a net charge of +3"], "method": {"solvent": "There are two models of the water, both inside a continuum. The fuller one gives each solute 12 explicit outer waters, beyond any that are bound to its centre. The other has no outer waters. The continuum has no hydrogen bonds, and hydrates small or highly charged ions too weakly, so without outer waters a reaction that neutralises charge is often too favourable by many powers of ten.", "structures": "The learned potential OrbMol-v2, with a cheap continuum and corrections from DFT, searched the number of bound waters, the donors, the protons' places, the shape and the conformation. The lowest forms were then relaxed in B3LYP-D4 by PySCF, in C-PCM water with SMD's radii, with def2-SVP on H to F, def2-TZVP on heavier atoms (less the main groups' f functions), and diffuse functions on N, chalcogens and halogens. They were ranked by their free energy in ωB97M-V, the main method, less 8 kJ/mol for each bound water, which is our estimate of its gain from outer waters. The lowest was given outer waters, as were any close second and any likely form with one or two more bound waters, which may last only among outer ones. The lowest of those was then taken, by that method and the potential's vibrations, or by DFT's own where those were in doubt. It's used in every method. The model with no outer waters uses the form from which that cluster was begun, which needn't be its own lowest. Except under its clusters, a species is described below as it is with no outer waters.", "outer_waters": "The learned potential searched about 250 arrangements of the outer waters on that form, and B3LYP-D4 relaxed the whole of the likeliest cluster in which the solute keeps its protons and ligands. Its vibrations are from one-sided differences of DFT's forces, less the potential's estimate of their anharmonic error. A solute X has the chemical potential of X(H₂O)₁₂, less that of (H₂O)₁₂ at a twelfth of the liquid's concentration. One minimum so stands for the liquid's many arrangements. Bound waters may come off as it relaxes, which leaves more than 12 outer ones, and those further ones are subtracted at water's own chemical potential. The solute's conformation isn't searched again among the waters, so it may keep an inner hydrogen bond that they would really open. A free ligand, or an ion with only water's ligands, usually has the mean of two or three independent searches. Any CCSD(T) value with outer waters is ωB97M-V's, plus what CCSD(T) changes in the reaction without them, in which each proton is for this counted as H₃O⁺ less H₂O. There is none if a species has another form among the waters.", "free_energies": "All methods share the terms for nuclear motion: a rigid rotor with B3LYP-D4's unscaled harmonic vibrations, from differences of its forces, with Grimme's free-rotor entropy for modes under about 100 cm⁻¹. Small imaginary wavenumbers, which waters' nearly free turns often give, count as real. The terms include the spin's multiplicity and the symmetry number, which for a complex and its clusters is that of its donors on the nearest ideal polyhedron, halved if it's chiral and its ligand isn't. A linear complex has the whole molecule's, if that is larger. Other forms, conformers and orbital degeneracy aren't counted. Solutes are at 1 mol/L, and water is the pure liquid.", "energies": "Final energies are single points by PySCF, in the def2-TZVPD basis with density fitting, in SMD's continuum of water at 25 °C, with SMD18's radii for Br and I and at least 2 Å for each metal. Elements past Kr have def2's scalar-relativistic core potentials, and there is no other relativity, no spin–orbit coupling and no counterpoise correction. The second continuum is C-PCM, with 1.2 times the van der Waals radii (1.32 Å for H, and at least 2.4 Å for metals) and no surface tensions. The values in a vacuum are on the same structures. There most ions with two or more negative charges don't bind their last electrons, which only the basis holds in. Open shells are unrestricted. Several fillings of the centre's open shell were tried where its levels lie close.", "water": "With outer waters, a water molecule's chemical potential is the step from (H₂O)₁₂ to (H₂O)₁₃, by the means of about 16 searches of each. Without them, it's that of one molecule in the continuum, at 55.34 mol/L.", "properties": "Charges, spins and Wiberg's bond orders are of ωB97M-V's orbitals in SMD, in intrinsic atomic orbitals that are built on the free atoms' Hartree–Fock orbitals. The frontier levels are that calculation's too, where the lowest empty one is often a diffuse state, and the dipole is about the centre of mass.", "tests": "Of 464 species that were searched again with twice the starts, 13 came out over 14 kJ/mol lower with outer waters, which is 2.5 powers of ten in a constant, and 13 as much higher. The largest fall was 25 kJ/mol. Of 925 searches of outer waters on ions that had several, 1 ended over 25 kJ/mol above their middle one, or the lower of two. Such a stray is left out, but wouldn't be noticed in a complex with a ligand, which nearly always has only one. In 189 reactions with no outer waters, ωB97M-V/def2-QZVPPD was 2.9 kJ/mol from the main method on average (4.2% of their free energies' mean size). In 189 reactions with no outer waters, ωB97M-V by Psi4 was 0.9 kJ/mol from the main method on average (1.3% of their free energies' mean size).", "runs": "The runs below include those on rival forms, whose warnings needn't apply to the forms that are used."}, "doubts": ["Some of these results are doubtful; see the notes after them."], "results": [{"model": "with 12 outer waters", "equation": "[Ru(C₂H₇NO)(H₂O)₄]³⁺ + C₂H₇NO ⇌ [Ru(C₂H₇NO)₂(H₂O)₂]³⁺ + 2 H₂O", "known_error": "Against 553 binding constants that were measured, or follow from measured constants, ωB97M-V's values with 12 outer waters were 2.5 powers of ten off on average (50% of their mean size), with a mean error of +1.8. The other methods' average misses were: PBE0-D3(BJ) 3.3, r²SCAN-D4 2.9, CCSD(T) 2.5 (on 131). Between like-charged cases that differ only in the ion or the ligand, the 2741 changes were off by 67% of their measured mean size, and 92% of the 1754 of a power of ten or more had the right sign. Within one oxidation state, the 2708 changes were off by 67% of their measured mean size, and 92% of the 1736 of a power of ten or more had the right sign. The check of ωB97M-V, whose marks were 2 powers of ten, 50% and 85%, was missed. For the 172 with a ligand that we class, like this one, as binding by two donors, the mean error was +2.3, with a standard deviation of 1.8. Too few have this case's charges or this ion or this ligand to give an error for those.", "scatter": "Independent searches of one solute's outer waters scatter by about 6 kJ/mol, which here is a standard deviation of about 1.5 in the value.", "log₁₀ K of binding": {"ωB97M-V": 7.3, "PBE0-D3(BJ)": 9.2, "r²SCAN-D4": 7.8}, "agreement": "The 3 methods agree in sign, and span 1.9, or 26% of ωB97M-V's value. They share the structures and the model of the water, whose errors aren't in that spread."}, {"model": "with no outer waters", "equation": "[Ru(C₂H₇NO)(H₂O)₄]³⁺ + C₂H₇NO ⇌ [Ru(C₂H₇NO)₂(H₂O)₂]³⁺ + 2 H₂O", "known_error": "Against 553 binding constants that were measured, or follow from measured constants, ωB97M-V's values with no outer waters were 9.3 powers of ten off on average (185% of their mean size), with a mean error of +9.3. The other methods' average misses were: PBE0-D3(BJ) 10.0, r²SCAN-D4 10.1, LC-ωPBE-D3(BJ) 10.4, CCSD(T) 9.1 (on 188). Between like-charged cases that differ only in the ion or the ligand, the 2741 changes were off by 121% of their measured mean size, and 93% of the 1754 of a power of ten or more had the right sign. Within one oxidation state, the 2708 changes were off by 120% of their measured mean size, and 93% of the 1736 of a power of ten or more had the right sign. The check of ωB97M-V, whose marks were 2 powers of ten, 50% and 85%, was missed. For the 172 with a ligand that we class, like this one, as binding by two donors, the mean error was +9.8, with a standard deviation of 4.6. Too few have this case's charges or this ion or this ligand to give an error for those.", "log₁₀ K of binding": {"ωB97M-V": 13.8, "PBE0-D3(BJ)": 14.7, "r²SCAN-D4": 14.3, "LC-ωPBE-D3(BJ)": 15.4}, "agreement": "The 4 methods agree in sign, and span 1.6, or 12% of ωB97M-V's value. They share the structures and the model of the water, whose errors aren't in that spread.", "in_another_continuum": {"ωB97M-V in C-PCM": 18.4}}], "free_energy's_parts_kJ_per_mol": {"ωB97M-V energy in a vacuum": -168.9, "ωB97M-V SMD solvation": 103.6, "B3LYP-D4 nuclear motion, with spin and symmetry": -13.2, "total with no outer waters": -78.5, "ωB97M-V change to the model with outer waters": 36.7, "total with 12 outer waters": -41.8}, "species": [{"species": "[Ru(C₂H₇NO)(H₂O)₄]³⁺", "spin": "doublet", "spins_tried": ["doublet"], "ωB97M-V_⟨S²⟩": 0.753, "coordination_number": 6, "shape": "octahedral", "opposite_each_other": ["H₂O and H₂O", "H₂O and alcohol OH of C₂H₇NO", "H₂O and amine N of C₂H₇NO"], "bonds_to_the_centre": [{"donor": "alcohol OH of C₂H₇NO", "B3LYP-D4_lengths_Å": [2.035], "ωB97M-V_bond_orders": [0.41]}, {"donor": "amine N of C₂H₇NO", "B3LYP-D4_lengths_Å": [2.073], "ωB97M-V_bond_orders": [0.51]}, {"donor": "H₂O", "B3LYP-D4_lengths_Å": [2.032, 2.033, 2.056, 2.131], "ωB97M-V_bond_orders": [0.41, 0.41, 0.38, 0.28]}], "ωB97M-V_charges_e": {"Ru": 1.39, "C₂H₇NO": 0.64, "H₂O, on average": 0.24}, "ωB97M-V_spin_on_the_centre": 0.94, "the_ligands'_movable_protons_are_on": {"alcohol O, bound to the centre": 1}, "most_positive_proton": {"on": "O", "ωB97M-V_charge_e": 0.458, "B3LYP-D4_bond_length_Å": 0.975}, "ωB97M-V_levels_eV": {"highest filled": -10.601, "lowest empty": -1.654}, "ωB97M-V_dipole_D": 2.96, "ωB97M-V_SMD_solvation_energy_kJ_per_mol": -1884.0, "B3LYP-D4_zero_point_energy_kJ_per_mol": 545.2, "symmetry_number": 1, "searched": {"relaxations by the learned potential": 704, "constitutions ranked by DFT": 29, "forms that DFT began to relax": 20}, "other_forms": [{"form": "[Ru(C₂H₇NO)(H₂O)₅]³⁺", "spin": "doublet", "shape": "octahedral", "donors": {"amine N of C₂H₇NO": 1, "H₂O": 5}, "the_ligands'_movable_protons_are_on": {"alcohol O": 1}, "free_energy_above_it_with_no_outer_waters_kJ_per_mol": {"ωB97M-V": 14.5, "PBE0-D3(BJ)": 11.9, "r²SCAN-D4": 9.9, "LC-ωPBE-D3(BJ)": 18.1}}], "forms_compared_with_outer_waters": {"about": "Each is from its own search, and as DFT left it. Their free energies are by ωB97M-V and the learned potential's vibrations, and are unsure by about 10 kJ/mol. ", "forms": [{"form": "[Ru(C₂H₇NO)(H₂O)₄]³⁺", "spin": "doublet", "shape": "octahedral", "donors": {"amine N of C₂H₇NO": 1, "alcohol OH of C₂H₇NO": 1, "H₂O": 4}, "the_ligands'_movable_protons_are_on": {"alcohol O, bound to the centre": 1}, "free_energy_kJ_per_mol": 0}, {"form": "[Ru(C₂H₇NO)(H₂O)₅]³⁺", "spin": "doublet", "shape": "octahedral", "donors": {"amine N of C₂H₇NO": 1, "H₂O": 5}, "the_ligands'_movable_protons_are_on": {"alcohol O": 1}, "free_energy_kJ_per_mol": 26}]}, "its_clusters_with_outer_waters": [{"hydrogen_bonds_given_to_the_outer_waters": 11, "hydrogen_bonds_taken_from_them": 1, "ωB97M-V_charge_on_them_e": 0.88, "B3LYP-D4_bonds_to_the_centre_Å": {"alcohol OH of C₂H₇NO": [2.039], "amine N of C₂H₇NO": [2.082], "H₂O": [2.024, 2.029, 2.04, 2.168]}, "ωB97M-V_chemical_potential_less_that_with_no_outer_waters_kJ_per_mol": -95.0}]}, {"species": "C₂H₇NO", "spin": "singlet", "the_ligands'_movable_protons_are_on": {"alcohol O": 1}, "most_positive_proton": {"on": "O", "ωB97M-V_charge_e": 0.397, "B3LYP-D4_bond_length_Å": 0.97}, "ωB97M-V_most_negative_donor's_charge_e": -0.72, "ωB97M-V_levels_eV": {"highest filled": -9.259, "lowest empty": 1.244}, "ωB97M-V_dipole_D": 1.69, "ωB97M-V_SMD_solvation_energy_kJ_per_mol": -39.8, "B3LYP-D4_zero_point_energy_kJ_per_mol": 255.5, "symmetry_number": 1, "searched": {"relaxations by the learned potential": 132, "constitutions ranked by DFT": 2, "forms that DFT began to relax": 4}, "its_clusters_with_outer_waters": [{"hydrogen_bonds_given_to_the_outer_waters": 1, "hydrogen_bonds_taken_from_them": 3, "ωB97M-V_charge_on_them_e": -0.17, "ωB97M-V_chemical_potential_less_that_with_no_outer_waters_kJ_per_mol": 5.1}, {"hydrogen_bonds_given_to_the_outer_waters": 2, "hydrogen_bonds_taken_from_them": 3, "ωB97M-V_charge_on_them_e": -0.16, "ωB97M-V_chemical_potential_less_that_with_no_outer_waters_kJ_per_mol": 7.3}, {"hydrogen_bonds_given_to_the_outer_waters": 1, "hydrogen_bonds_taken_from_them": 2, "ωB97M-V_charge_on_them_e": -0.12, "ωB97M-V_chemical_potential_less_that_with_no_outer_waters_kJ_per_mol": 11.8}]}, {"species": "[Ru(C₂H₇NO)₂(H₂O)₂]³⁺", "spin": "doublet", "spins_tried": ["doublet"], "ωB97M-V_⟨S²⟩": 0.753, "coordination_number": 6, "shape": "octahedral", "opposite_each_other": ["H₂O and alcohol OH of C₂H₇NO", "H₂O and amine N of C₂H₇NO", "alcohol OH of C₂H₇NO and amine N of C₂H₇NO"], "bonds_to_the_centre": [{"donor": "alcohol OH of C₂H₇NO", "B3LYP-D4_lengths_Å": [2.019, 2.131], "ωB97M-V_bond_orders": [0.42, 0.28]}, {"donor": "amine N of C₂H₇NO", "B3LYP-D4_lengths_Å": [2.064, 2.083], "ωB97M-V_bond_orders": [0.51, 0.49]}, {"donor": "H₂O", "B3LYP-D4_lengths_Å": [2.035, 2.09], "ωB97M-V_bond_orders": [0.4, 0.32]}], "ωB97M-V_charges_e": {"Ru": 1.31, "C₂H₇NO, on average": 0.61, "H₂O, on average": 0.24}, "ωB97M-V_spin_on_the_centre": 0.95, "the_ligands'_movable_protons_are_on": {"alcohol O, bound to the centre": 2}, "most_positive_proton": {"on": "O", "ωB97M-V_charge_e": 0.459, "B3LYP-D4_bond_length_Å": 0.974}, "ωB97M-V_levels_eV": {"highest filled": -10.414, "lowest empty": -1.587}, "ωB97M-V_dipole_D": 3.87, "ωB97M-V_SMD_solvation_energy_kJ_per_mol": -1758.6, "B3LYP-D4_zero_point_energy_kJ_per_mol": 675.5, "symmetry_number": 0.5, "searched": {"relaxations by the learned potential": 880, "constitutions ranked by DFT": 91, "forms that DFT began to relax": 26}, "other_forms": [{"form": "[Ru(C₂H₇NO)₂(H₂O)₃]³⁺", "spin": "doublet", "shape": "octahedral", "donors": {"amine N of C₂H₇NO": 2, "alcohol OH of C₂H₇NO": 1, "H₂O": 3}, "the_ligands'_movable_protons_are_on": {"alcohol O": 1, "alcohol O, bound to the centre": 1}, "free_energy_above_it_with_no_outer_waters_kJ_per_mol": {"ωB97M-V": 14.3, "PBE0-D3(BJ)": 11.0, "r²SCAN-D4": 8.8, "LC-ωPBE-D3(BJ)": 17.6}}, {"form": "[Ru(C₂H₆NO)(C₂H₈NO)(H₂O)₃]³⁺", "spin": "doublet", "shape": "octahedral", "donors": {"amine N of C₂H₆NO": 1, "alcohol O of C₂H₆NO": 1, "alcohol OH of C₂H₈NO": 1, "H₂O": 3}, "the_ligands'_movable_protons_are_on": {"amine N": 1, "alcohol O, bound to the centre": 1}, "free_energy_above_it_with_no_outer_waters_kJ_per_mol": {"ωB97M-V": 15.9, "PBE0-D3(BJ)": 10.5, "r²SCAN-D4": 4.2, "LC-ωPBE-D3(BJ)": 20.4}}, {"form": "[Ru(C₂H₇NO)₂(H₂O)₃]³⁺", "spin": "doublet", "shape": "octahedral", "donors": {"amine N of C₂H₇NO": 2, "alcohol OH of C₂H₇NO": 1, "H₂O": 3}, "the_ligands'_movable_protons_are_on": {"alcohol O, bound to the centre": 1, "alcohol O": 1}, "free_energy_above_it_with_no_outer_waters_kJ_per_mol": {"ωB97M-V": 20.6, "PBE0-D3(BJ)": 18.9, "r²SCAN-D4": 18.3, "LC-ωPBE-D3(BJ)": 25.1}}, {"form": "[Ru(C₂H₇NO)₂(H₂O)₄]³⁺", "spin": "doublet", "shape": "octahedral", "donors": {"amine N of C₂H₇NO": 2, "H₂O": 4}, "the_ligands'_movable_protons_are_on": {"alcohol O": 2}, "free_energy_above_it_with_no_outer_waters_kJ_per_mol": {"ωB97M-V": 42.7, "PBE0-D3(BJ)": 39.6, "r²SCAN-D4": 38.3, "LC-ωPBE-D3(BJ)": 51.3}}], "B3LYP-D4_harmonic_wavenumbers_cm⁻¹": "60i 88 96 129 143 162 178 188 202 233 247 276 289 309 329 343 375 402 406 441 459 483 493 533 551 598 610 716 741 802 806 877 877 891 894 984 999 1033 1042 1061 1064 1152 1168 1190 1196 1237 1239 1287 1288 1322 1331 1380 1385 1435 1439 1444 1446 1458 1463 1567 1583 1598 1626 3073 3085 3088 3089 3146 3153 3155 3170 3440 3451 3502 3513 3696 3711 3716 3736 3778 3789", "B3LYP-D4_atoms_Å": "Ru 0.000 0.000 0.000; N -1.047 0.173 1.770; C -0.184 0.808 2.807; C 1.211 0.236 2.702; O 1.622 0.419 1.317; H -1.341 -0.764 2.072; H -1.912 0.713 1.650; H -0.598 0.628 3.809; H -0.174 1.890 2.616; H 1.911 0.772 3.357; H 1.226 -0.839 2.937; N -1.644 -0.484 -1.184; C -2.016 -1.911 -0.952; C -0.753 -2.723 -0.771; O 0.012 -2.004 0.245; H -1.425 -0.337 -2.176; H -2.451 0.117 -0.988; H -2.604 -2.299 -1.795; H -2.627 -1.954 -0.040; H -0.150 -2.772 -1.690; H -0.963 -3.733 -0.397; O -0.173 2.013 -0.244; O 1.231 -0.187 -1.678; H -0.402 2.369 -1.121; H 2.067 0.310 -1.667; H 0.810 -2.473 0.550; H 2.445 -0.070 1.140; H 0.880 -0.133 -2.584; H 0.523 2.577 0.140", "forms_compared_with_outer_waters": {"about": "Each is from its own search, and as DFT left it. Their free energies are by ωB97M-V and the learned potential's vibrations, and are unsure by about 10 kJ/mol. ", "forms": [{"form": "[Ru(C₂H₇NO)₂(H₂O)₂]³⁺", "spin": "doublet", "shape": "octahedral", "donors": {"amine N of C₂H₇NO": 2, "alcohol OH of C₂H₇NO": 2, "H₂O": 2}, "the_ligands'_movable_protons_are_on": {"alcohol O, bound to the centre": 2}, "free_energy_kJ_per_mol": 0}, {"form": "[Ru(C₂H₇NO)₂(H₂O)₃]³⁺", "spin": "doublet", "shape": "octahedral", "donors": {"amine N of C₂H₇NO": 2, "alcohol OH of C₂H₇NO": 1, "H₂O": 3}, "the_ligands'_movable_protons_are_on": {"alcohol O": 1, "alcohol O, bound to the centre": 1}, "free_energy_kJ_per_mol": 37}, {"form": "[Ru(C₂H₇NO)₂(H₂O)₄]³⁺", "spin": "doublet", "shape": "octahedral", "donors": {"amine N of C₂H₇NO": 2, "H₂O": 4}, "the_ligands'_movable_protons_are_on": {"alcohol O": 2}, "free_energy_kJ_per_mol": 38}]}, "its_clusters_with_outer_waters": [{"hydrogen_bonds_given_to_the_outer_waters": 8, "hydrogen_bonds_taken_from_them": 2, "ωB97M-V_charge_on_them_e": 0.68, "B3LYP-D4_bonds_to_the_centre_Å": {"alcohol OH of C₂H₇NO": [2.034, 2.159], "amine N of C₂H₇NO": [2.079, 2.079], "H₂O": [2.022, 2.064]}, "ωB97M-V_chemical_potential_less_that_with_no_outer_waters_kJ_per_mol": -68.3}], "the_first_cluster's_B3LYP-D4_atoms_Å": "Ru 0.000 0.000 0.000; N -0.620 0.279 1.965; C 0.530 0.723 2.797; C 1.760 -0.060 2.393; O 1.927 0.121 0.967; H -0.987 -0.612 2.339; H -1.385 0.957 2.028; H 0.314 0.569 3.865; H 0.687 1.796 2.621; H 2.653 0.314 2.914; H 1.637 -1.134 2.604; N -1.909 -0.192 -0.802; C -2.428 -1.545 -0.470; C -1.296 -2.541 -0.595; O -0.200 -2.015 0.199; H -1.869 -0.082 -1.820; H -2.556 0.541 -0.469; H -3.259 -1.820 -1.136; H -2.799 -1.521 0.564; H -0.958 -2.643 -1.639; H -1.576 -3.527 -0.200; O 0.034 2.015 -0.163; O 0.708 -0.288 -1.918; H -0.525 2.450 -0.886; H 1.689 -0.257 -2.084; H 0.645 -2.612 0.161; H 2.631 -0.503 0.611; H 0.263 0.231 -2.659; H 0.925 2.448 -0.091; O -0.135 5.183 -3.033; H -0.579 5.780 -3.658; H 0.288 5.768 -2.385; O -3.404 2.271 -0.144; H -4.315 2.361 -0.460; H -2.846 2.655 -0.855; O -1.169 -2.485 2.948; H -0.514 -2.663 3.640; H -0.696 -2.650 2.113; O -1.488 2.993 -2.019; H -1.109 3.839 -2.352; H -1.278 2.326 -2.719; O 3.696 -1.457 -0.129; H 4.603 -1.470 0.212; H 3.728 -1.037 -1.029; O 1.873 -3.455 0.067; H 2.631 -2.821 0.011; H 2.016 -3.967 0.878; O 3.326 -0.197 -2.459; H 3.562 -0.570 -3.322; H 3.520 0.777 -2.508; O 1.455 3.109 -4.163; H 0.981 3.880 -3.787; H 2.200 2.937 -3.543; O 3.539 2.485 -2.407; H 4.394 2.926 -2.531; H 3.281 2.647 -1.466; O 2.592 2.676 0.141; H 2.621 1.790 0.567; H 2.899 3.312 0.806; O -1.514 0.001 -5.959; H -0.886 -0.527 -6.478; H -1.884 0.631 -6.598; O -0.410 1.192 -3.746; H 0.293 1.844 -4.010; H -0.774 0.789 -4.570"}], "notes_on_the_results": {"doubts": ["[Ru(C₂H₇NO)₂(H₂O)₂]³⁺: In a cluster with outer waters: It has an imaginary wavenumber of 134i cm⁻¹, which was counted as real, so it may not be a minimum."]}, "run_times": ["a search by a learned potential (OrbMol-v2, with a cheap continuum), with single points by B3LYP-D4 in C-PCM water in PySCF, 4 runs (3 to 30 atoms): 18 to 575 s each on 8 vCPUs (AMD EPYC, Intel Xeon).", "relaxation of the likeliest forms by B3LYP-D4 in C-PCM water, in PySCF, 8 runs (27 to 35 atoms): 313 to 2,447 s each on 16 vCPUs (AMD EPYC, Intel Xeon).", "a search by a learned potential (OrbMol-v2, with a cheap continuum), with single points and forces by B3LYP-D4 in C-PCM water in PySCF, 2 runs (27 to 30 atoms): 530 to 844 s each on 8 vCPUs (AMD EPYC, Intel Xeon).", "relaxation of the likeliest forms by B3LYP-D4 in C-PCM water, in PySCF, 2 runs (3 to 11 atoms): 17 to 141 s each on 4 vCPUs (AMD EPYC, Intel Xeon).", "vibrations by B3LYP-D4 in C-PCM water, in PySCF, 2 runs (3 to 11 atoms): 5 to 93 s each on 4 vCPUs (AMD EPYC).", "def2-TZVPD single points in PySCF, in four functionals in SMD water, and in ωB97M-V also in C-PCM and a vacuum, 11 runs (3 to 29 atoms): 11 to 1,303 s each on 4 vCPUs (AMD EPYC, Intel Xeon).", "vibrations by B3LYP-D4 in C-PCM water, in PySCF, 3 runs (24 to 29 atoms): 795 to 1,552 s each on 16 vCPUs (AMD EPYC).", "a search of outer waters by a learned potential (OrbMol-v2, with a cheap continuum), 8 runs (47 to 71 atoms): 714 to 1,590 s each on 32 vCPUs (AMD EPYC).", "relaxation with outer waters by B3LYP-D4 in C-PCM water, in PySCF, 5 runs (60 to 71 atoms): 1,218 to 2,870 s each on 32 vCPUs (AMD EPYC).", "def2-TZVPD single points in PySCF, in three functionals in SMD water, 5 runs (60 to 71 atoms): 1,194 to 1,930 s each on 32 vCPUs (AMD EPYC, Intel Xeon).", "vibrations with outer waters by B3LYP-D4 in C-PCM water, in PySCF, 12 runs (47 to 65 atoms): 1,372 to 3,013 s each on 32 vCPUs (AMD EPYC, Intel Xeon).", "relaxation with outer waters by B3LYP-D4 in C-PCM water, in PySCF, 3 runs (47 atoms): 538 to 702 s each on 16 vCPUs (AMD EPYC, Intel Xeon).", "def2-TZVPD single points in PySCF, in three functionals in SMD water, 3 runs (47 atoms): 525 to 558 s each on 16 vCPUs (AMD EPYC, Intel Xeon).", "a search by a learned potential (OrbMol-v2, with a cheap continuum), with single points by B3LYP-D4 in C-PCM water in PySCF, 2 runs (35 atoms): 880 to 1,140 s each on 16 vCPUs (AMD EPYC, Intel Xeon).", "a search by a learned potential (OrbMol-v2, with a cheap continuum), with single points and forces by B3LYP-D4 in C-PCM water in PySCF, 2 runs (38 atoms): 1,158 to 1,304 s each on 16 vCPUs (AMD EPYC).", "def2-TZVPD single points in PySCF, in four functionals in SMD water, and in ωB97M-V also in C-PCM and a vacuum, 10 runs (32 to 35 atoms): 837 to 2,133 s each on 8 vCPUs (AMD EPYC, Intel Xeon).", "vibrations by B3LYP-D4 in C-PCM water, in PySCF, 4 runs (32 to 35 atoms): 783 to 1,159 s each on 32 vCPUs (AMD EPYC)."]}